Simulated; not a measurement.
{"formula": "Nb5Al4", "space_group": "P6_3/mcm", "property": "optical response and colour of a metal", "method": {"name": "r²SCAN", "program": "dft", "known_error": "In our tests on 21 metals, its reflectance near 633 nm missed the measured one by 4 percentage points in the median, but by 19 to 28 in copper, TiN and AuAl₂, and in an earlier test by 38 in VN."}, "notes": ["The spectrum is that of independent particles, without local fields or spin–orbit coupling. The free electrons' damping isn't calculated, but taken as 0.1 eV. The transitions between bands are smeared by 0.1 eV, and their lifetimes, which would smooth peaks and dips, are left out.", "A reflectance is a flat surface's at normal incidence, and the colour is that of its mirror reflection in daylight. They and ε are means over polarisations. The film is free-standing and has that mean ε, and the sunlight is AM1.5G. The sphere is far smaller than the wavelength, and a value for a range is a mean over photon energy.", "The lowest plasmon is taken as the first energy at which ε₁ rises through zero with an ε₂ under 2, or under 5 if that zero is sharp. The strongest peak of energy loss can lie far higher. Over 8 eV ε₁ often grazes zero, so the plasmon can be many eV wide, and another zero could have counted. Its energy hasn't been tested against measurement."], "structure": {"cell": {"a": 8.022, "c": 5.469}, "sites": [["Nb", "4d", "1/3", "2/3", 0], ["Nb", "6g", 0.2802, 0, 0.25], ["Al", "2b", 0, 0, 0], ["Al", "6g", 0.6162, 0, 0.25]], "relaxed_in": "r²SCAN", "starting_structure": "a guess, made by putting other elements into another crystal's structure, and relaxing or resizing it with learned potentials"}, "values": {"unscreened_plasma_energy_of_free_electrons_eV": 2.72, "least_unscreened_plasma_energy_over_polarisations_eV": 2.51, "polarisation_of_plasmon_and_onset": "along c", "lowest_plasmon_eV": 18.4, "interband_onset_eV": null, "reflectance_percent": {"450 nm": 49, "550 nm": 51, "633 nm": 55, "650 nm": 56}, "permittivity_at_633_nm": {"ε1": -0.9, "ε2": 21}, "interband_ε2": {"0.5 eV": 64, "0.75 eV": 54, "1 eV": 44, "1.25 eV": 37, "1.5 eV": 29, "2 eV": 20, "3 eV": 16, "5 eV": 9.1}, "plasmonic_quality_−ε1/ε2_at_633_nm": 0.04, "colour_CIELAB": {"L*": 77, "a*": 1, "b*": 2, "C*": 3}, "sunlight_absorbed_by_an_opaque_piece_percent": 42, "daylight_through_a_10_nm_film_percent": 24, "width_of_hyperbolic_range_eV": 0.0, "absorption_of_a_small_sphere_in_water_um2_per_um3": {"400 to 700 nm": 14, "700 to 1350 nm": 4.5}, "mean_interband_ε2_from_800_to_2500_nm": 44}, "ground_state": {"method": "r²SCAN", "program": "dft", "energy_above_hull_meV_per_atom": 63, "magnetic_order": "none"}, "notes_on_the_results": {"notes": ["The free electrons' plasma energy is 2.72 eV (2.5 across c and 3.1 along c). The plasmon is given for light polarised along c, where the crystal conducts best. That polarisation's ε₁ first rises through zero at 0.51 eV, but with an ε₂ of 69 that is too damped to count as a plasmon. The lowest zero that is sharp, or has little loss, is the plasmon at 18.40 eV.", "For light polarised along c, the ε₂ of the transitions between bands is already over 1 at 0.3 eV, the lowest energy that is looked at, so no onset is given. A clear window, in which it stays under 1 just above the plasmon, is looked for only where the plasmon lies under 5 eV.", "At 633 nm, depending on the polarisation, it reflects 56% across c and 53% along c, a contrast of 3 points.", "The absorption of a small sphere of it in water has no strong, clear peak between 0.5 and 5 eV, but rises to 57 μm² per μm³ by 5 eV. The sphere's plasmon needs ε₁ near −3.5 and a small ε₂.", "From 3.81 eV to 5.02 eV, ε₁ is negative for one polarisation and positive for another, and that is the widest of several such stretches. But to count as hyperbolic it has to be larger in size than ε₂ in both, and no such range is 0.05 eV wide. Within that stretch it comes nearest at 4.16 eV, where ε is −1.8 + 11i across c and 3.0 + 10i along c."]}, "run_times": {"this_property": ["r²SCAN single point with independent-particle optics (18 atoms, 288 k-points, 219 bands, k·p interpolation between the k-points): 3.0 min on 4 vCPUs (Intel Xeon)."]}}